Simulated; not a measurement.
{"formula": "Si5O(PO4)6", "space_group": "R-3", "property": "effective masses", "method": {"name": "r²SCAN without spin–orbit coupling or phonons, as the bare bands' conductivity masses, averaged over each edge's carriers at 300 K", "program": "The DFT code and BoltzTraP2 26.3.1"}, "notes": ["A carrier's mass is the harmonic mean over directions.", "The distance to the next band is the least at one k-point, among the states within 0.1 eV of the edge.", "The remaining notes are on the crystal's structure and ground state.", "The gap in r²SCAN is typically 20 to 30% too narrow, by our tests."], "caution": "Some of these results are doubtful; see the notes after them.", "values": {"electron_mass_mₑ": 0.55, "electron_masses_by_direction_mₑ": {"in the ab plane": 0.54, "along c": 0.58}, "electron_density_of_states_mass_mₑ": 0.55, "effective_density_of_conduction_states_at_300_K_per_cm3": 1e+19, "conduction_bottom_at": "Γ", "distance_to_the_next_conduction_band_eV": 1.44, "hole_mass_mₑ": 6.7, "hole_masses_by_direction_mₑ": {"in the ab plane": 7.8, "along c": 5.3}, "hole_density_of_states_mass_mₑ": 9.0, "effective_density_of_valence_states_at_300_K_per_cm3": 6.8e+20, "valence_top_at": "Γ", "distance_to_the_next_valence_band_eV": 0.0}, "structure": {"cell": {"a": 7.869, "c": 24.193}, "sites": [["Si", "3a", 0, 0, 0], ["Si", "6c", 0, 0, 0.1799], ["Si", "6c", 0, 0, 0.4341], ["P", "18f", 0.019, 0.2856, 0.9075], ["O", "3b", 0, 0, 0.5], ["O", "18f", 0.0205, 0.8188, 0.4101], ["O", "18f", 0.0647, 0.2092, 0.9593], ["O", "18f", 0.0804, 0.8742, 0.7783], ["O", "18f", 0.0828, 0.87, 0.1374]], "relaxed_in": "r²SCAN", "starting_structure": "a calculated one from the Materials Project"}, "ground_state": {"method": "r²SCAN", "program": "dft", "energy_above_hull_meV_per_atom": 0, "magnetic_order": "none"}, "notes_on_the_results": {"notes": ["Two bands meet at the valence top."], "on_the_method": {"known_error": "We have no test on bands as narrow as its holes', whose masses depend strongly on the functional, and whose real carriers often hop as small polarons, while in our tests the electrons' masses of 12 semiconductors were 8% off HSE06's."}}, "run_times": {"this_property": ["r²SCAN single point with band energies, 5 runs (36 atoms, 25 k-points): from 15 s (bands at 30 k-points) to 95 s (bands at 320 k-points) on 16 vCPUs, summing to 4.3 min.", "BoltzTraP2, band interpolation and Boltzmann transport (36 atoms, 6 bands, 150 irreducible k-points): 5 s on 4 vCPUs (AMD EPYC).", "Together these used 70 vCPU-minutes."]}}